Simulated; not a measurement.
{"formula": "CuInS2", "space_group": "P3m1", "property": "plasma frequency and Fermi velocity", "method": {"name": "r²SCAN", "program": "The DFT code and BoltzTraP2 26.3.1", "known_error": "In our tests on 28 metals, its plasma frequencies missed the measured ones by 13% in the median and were mostly too high, most of all in the magnets Fe and FeSn, at 1.7 and 2.6 times the measured."}, "notes": ["BoltzTraP2 interpolated the bands from 1939 irreducible k-points. The sums over the Fermi surface are at 300 K, without spin–orbit coupling. The plasma frequency is Drude's, unscreened. All electrons are taken to have one mean free path λ, which isn't calculated. Correlations that make electrons heavier are left out.", "The remaining notes are on the crystal's structure and ground state.", "r²SCAN puts Cu's and Ag's filled d levels too high, so such a compound's gap is typically 0.6 to 1.1 eV too narrow, and can close."], "caution": "Some of these results are doubtful; see the notes after them.", "structure": {"cell": {"a": 3.905, "c": 6.449}, "sites": [["Cu", "1a", 0, 0, 0], ["In", "1b", "1/3", "2/3", 0.4507], ["S", "1a", 0, 0, 0.6334], ["S", "1b", "1/3", "2/3", 0.0779]], "relaxed_in": "r²SCAN", "starting_structure": "a calculated one from the Materials Project"}, "values": {"plasma_frequency_eV": 0.69, "rms_fermi_velocity_1e5_m_per_s": 1.85, "resistivity_times_mean_free_path_1e-16_ohm_m2": 222, "lowest_plasma_frequency_eV": 0.62, "highest_plasma_frequency_eV": 0.73, "resistivity_times_mean_free_path_along_best_axis_1e-16_ohm_m2": 190, "resistivity_times_mean_free_path_along_worst_axis_1e-16_ohm_m2": 335}, "ground_state": {"method": "r²SCAN", "program": "dft", "energy_above_hull_meV_per_atom": 84, "magnetic_order": "none"}, "notes_on_the_results": {"notes": ["The plasma frequency is 0.73 eV in the ab plane and 0.62 along c, with a root mean square of 0.69. On their own k-mesh, these sums have 0.12 states per eV and atom at the Fermi level.", "The resistivity times λ is 190 × 10⁻¹⁶ Ω m² in the ab plane and 335 along c, with a harmonic mean of 222.", "In this method it has few carriers, whose number rests on a slight overlap of the bands, so these figures are only rough.", "The remaining notes are on the crystal's structure and ground state.", "The crystal lies 84 meV per atom above another structure of this formula, a measured one (COD 9009929) in space group I-42d."]}, "run_times": {"this_property": ["r²SCAN single point with band energies, 5 runs (4 atoms, 600 k-points): from 13 s (bands at 107 k-points) to 17 s (bands at 320 k-points) on 4 vCPUs (AMD EPYC), summing to 75 s.", "r²SCAN single point with band energies, 2 runs (4 atoms, 600 k-points): 8 s (bands at 776 k-points) and 16 s (bands at 1,939 k-points) on 16 vCPUs (AMD EPYC).", "BoltzTraP2, band interpolation and Boltzmann transport, 4 runs (4 atoms, 3 bands): from 4 s (107 irreducible k-points) to 26 s (1,939 irreducible k-points) on 4 vCPUs (AMD EPYC), summing to 41 s.", "Together these used 14 vCPU-minutes."]}}